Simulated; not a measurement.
{"formula": "Ba3Cu2O4F2", "space_group": "I4/mmm", "property": "orbital make-up of the electronic states", "method": {"name": "r²SCAN+U (U = 3 eV on Cu), with Löwdin's projections of the states", "program": "our DFT code", "known_error": "In our tests on eleven compounds of Cr to Ni, VASP's U, which acts on other orbitals than our DFT code's, gave the d states 1 to 9 points more of the valence edge, in one made the lowest empty state another band's, and moved the d states' centre up by up to 0.4 eV and the anion's p down by up to 0.6 in the five where those were compared, while another choice of orbitals often changes a share by 10 to 60% of itself."}, "notes": ["Our DFT code projects the states on free atoms' orbitals, made orthogonal by Löwdin's method, and our own script averages over energy, so counts and shares are approximate.", "A shell's centre is the mean energy of the middle 80% of its filled states, over all its element's atoms, and its marks are the means around their 10% and 90% points. Its count includes its share of the bonds, so a formally empty shell has one too.", "What a shell has below the lowest energy that is counted, as in the 2s bands of N, O and F, is left out, so its count can be short.", "Energies are from the valence-band top, and states are counted down to −12 eV, or −17 for Ba 5p. A shell may have gaps between its marks, so its centre is a mean and needn't be a level. Weight in a distant band can pull a mark far out, and the centre too.", "The U lowers the filled states of the shell that it acts on and raises the empty ones, so these figures depend on its size.", "The shares of the highest filled and the lowest empty state are means over any states that are degenerate with them. Those within 0.3 eV can differ, since a flatter band nearby can outweigh that state.", "The rest of the states lies in shells that aren't named, such as most elements' outer s, or in no orbital, as between the atoms. Most metals' empty p shells aren't projected on, so their neighbours' counts and shares take in part of that weight.", "The empty d shell of Ba is projected on for the shares, and not for the counts.", "The d shell of Ba is wide enough to take in part of the neighbours' states, so its weight in the filled states can be too high.", "These states are calculated without spin–orbit coupling, which would split Ba 5p.", "The remaining notes are on the crystal's structure and ground state.", "In our tests on ten oxides and oxychlorides of divalent Cu, the gap in r²SCAN with a U missed measured ones by 0.4 eV on average, and was from 1.0 too narrow to 0.4 too wide.", "r²SCAN+U can choose the wrong magnetic order, or give one to a crystal that really has none."], "caution": "The crystal's structure or ground state is in some doubt; see the notes after the results.", "structure": {"cell": {"a": 3.957, "c": 22.039}, "sites": [["Ba", "2a", 0, 0, 0], ["Ba", "4e", 0, 0, 0.1704], ["Cu", "4e", 0, 0, 0.4129], ["O", "8g", 0, 0.5, 0.0873], ["F", "4e", 0, 0, 0.2948]], "relaxed_in": "r²SCAN+U (U = 3 eV on Cu)", "starting_structure": "a calculated one from the Alexandria database"}, "values": {"filled_shells": {"Ba 5p": {"electrons_per_atom": 5.9, "centre_eV": -11.26, "lower_mark_eV": -11.8, "upper_mark_eV": -9.8}, "Cu 3d": {"electrons_per_atom": 9.3, "centre_eV": -3.9, "lower_mark_eV": -5.2, "upper_mark_eV": -1.8}, "O 2p": {"electrons_per_atom": 5.3, "centre_eV": -2.11, "lower_mark_eV": -5.1, "upper_mark_eV": -0.7}, "F 2p": {"electrons_per_atom": 5.8, "centre_eV": -4.36, "lower_mark_eV": -4.8, "upper_mark_eV": -3.7}}, "shares_within_0.3_eV_of_the_valence_band_top_percent": {"O 2p": 79, "Cu 3d": 16, "Ba 5d": 1, "the rest": 4}, "shares_within_0.3_eV_of_the_conduction_band_bottom_percent": {"Cu 3d": 65, "O 2p": 18, "Ba 5d": 1, "the rest": 16}, "shares_of_the_highest_filled_state_percent": {"O 2p": 80, "Cu 3d": 16, "the rest": 3}, "shares_of_the_lowest_empty_state_percent": {"Cu 3d": 68, "O 2p": 13, "Ba 5d": 1, "F 2p": 1, "the rest": 18}}, "ground_state": {"method": "r²SCAN+U", "program": "our DFT code", "energy_above_hull_meV_per_atom": 20, "magnetic_order": "antiferromagnetic"}, "notes_on_the_results": {"notes": ["The highest energy at which Ba 5p holds most of the states is −10.46 eV, and the next band begins 4.15 eV above that.", "The remaining notes are on the crystal's structure and ground state.", "The electrons with a U may settle in several states, and this is the lowest that a search found in this cell."]}, "run_times": {"this_property": ["Our DFT code, r²SCAN+U single point with density of states, 2 runs (22 atoms, 6×6×6 k-mesh, 10×10×10 k-mesh for the density of states, spin-polarised): 2.7 min each on 16 vCPUs (AMD EPYC).", "Of these, the runs added for the analysis of the shells (methods run: r²SCAN+U) used 43 vCPU-minutes.", "Of these, the runs added for the analysis of the band edges (methods run: r²SCAN+U) used 43 vCPU-minutes.", "A calculation may also rest on runs that weren't added for it."]}}